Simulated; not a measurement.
{"formula": "Ba2CaBi2", "space_group": "P-3m1", "property": "refractive index and optical absorption", "method": {"name": "r²SCAN with spin–orbit coupling, by independent particles, with the shift that would give HSE06's gap without the coupling, and without excitons, local fields or phonons", "program": "dft", "known_error": "In our tests it missed 15 measured gaps of compounds of Tl, Pb or Bi by 0.4 eV on average, mostly too low, and eight refractive indices were 4% too high."}, "notes": ["Each transition is smeared by 0.1 eV, which limits how well an onset is placed.", "The remaining notes are on the crystal's structure and ground state.", "The ground state's two gaps alone don't show whether spin–orbit coupling has inverted the bands.", "Without spin–orbit coupling, the gap in r²SCAN+rVV10 of a compound of Pb, Bi or Po can be far wider than the real one, as it is in PbTe and Bi₂Te₃.", "With spin–orbit coupling a gap in r²SCAN+rVV10 is usually too narrow, unless the bands are inverted, so it needn't be nearer the real one than the gap without."], "caution": "The crystal's structure or ground state is in some doubt; see the notes after the results.", "values": {"refractive_index_at_long_wavelengths": 3.46, "electronic_permittivity": 12.0, "refractive_index_at_589_nm": 3.54, "refractive_index_at_589_nm_by_polarisation": {"across c": 3.53, "along c": 3.58}, "birefringence_at_long_wavelengths": 0.065, "birefringence_at_589_nm": 0.041, "abbe_number": null, "onset_of_direct_absorption_at_1_per_μm_eV": 0.71, "onset_above_band_gap_eV": 0.41, "onset_of_direct_absorption_at_10_per_μm_eV": 1.25, "direct_absorption_at_589_nm_per_μm": 34, "efficiency_of_an_ideal_solar_cell_0.5_μm_thick_by_direct_absorption_percent": 4.6}, "structure": {"cell": {"a": 5.754, "c": 7.41}, "sites": [["Ba", "2d", "1/3", "2/3", 0.3035], ["Ca", "1a", 0, 0, 0], ["Bi", "2d", "1/3", "2/3", 0.8038]], "relaxed_in": "r²SCAN+rVV10", "starting_structure": "a guess, made by putting other elements into another crystal's structure, and relaxing or resizing it with learned potentials"}, "ground_state": {"method": "r²SCAN+rVV10", "program": "dft", "energy_above_hull_meV_per_atom": 112, "magnetic_order": "none"}, "notes_on_the_results": {"notes": ["Every transition is moved down by 0.02 eV, which without the coupling would make the least direct gap 0.44 eV, as in HSE06. The coupling narrows r²SCAN's least direct gap by 0.13 eV, to 0.33 eV, which the shift makes 0.30 eV. It narrows r²SCAN's band gap by 0.13 eV, and the same change turns the 0.44 eV in HSE06 into 0.30 eV.", "Direct absorption that is under 1 per μm, but can still matter in a thick piece, begins at the least direct gap of 0.30 eV.", "Some polarisation reaches 1 per μm at 0.44 eV, and at 0.79 eV all of them do, a spread of 0.35 eV. By axis, it is first reached at 0.79 eV across c and 0.44 eV along c.", "Up to 7 eV, the mean ε₂, smoothed by 0.1 eV, has peaks of 11 at 2.8 eV and 10 at 4.1 eV.", "Light of 589 nm lies above the direct gap, so the index there is the real part of a complex one, which we haven't tested and which can change fast with the wavelength. The mean index doesn't rise from 656 nm to 486, where it is 3.59 and 3.16, so it has no Abbe number.", "Sunlight (AM1.5G) offers 68.9 mA/cm² above the band gap of 0.30 eV, of which a film 500 nm thick on a mirror, with no reflection at its front, absorbs 61.4. With only the radiative loss of a perfect absorber with that gap, a film's efficiency would be 4.6%.", "Without the coupling, by the same functional and shift, absorption would reach 1 per μm at 1.04 eV, which is 0.60 eV above its band gap of 0.44 eV; the spread between polarisations would be 0.58 eV; at 589 nm the absorption would be 26 per μm and the index 3.85; a film's efficiency would be 9.1%.", "The onsets share the error of HSE06's gap. In our tests on 27 semiconductors to which it gave under 1 eV, HSE06 missed the measured gap by 0.2 eV on average.", "The remaining notes are on the crystal's structure and ground state.", "Another structure of this formula, one from Alexandria in space group Cmc2_1, lies 111 meV per atom below the crystal."]}, "run_times": {"this_property": ["r²SCAN single point, 2 runs (5 atoms): 5 s (48 k-points) and 6 s (240 k-points) on 4 vCPUs (Intel Xeon).", "r²SCAN single point with band energies, 2 runs (5 atoms, 144 k-points): 10 s (bands at 4 k-points) and 18 s (bands at 104 k-points) on 4 vCPUs (Intel Xeon).", "HSE06 single point with band energies (5 atoms, 100 k-points, bands at 1 k-point): 13 s on 16 vCPUs (Intel Xeon).", "r²SCAN+SOC single point with band energies (5 atoms, 100 k-points, with a search for the band edges over many further k-points): 6 s on 16 vCPUs (Intel Xeon).", "r²SCAN+SOC ground state and band symmetries (5 atoms, 144 k-points): 33 s on 16 vCPUs (Intel Xeon).", "r²SCAN+SOC single point with independent-particle optics (5 atoms, 135 k-points, 8,640-point k-mesh for the optics, 162 bands): 11 min on 16 vCPUs (Intel Xeon).", "r²SCAN single point with independent-particle optics (5 atoms, 135 k-points, 8,640-point k-mesh for the optics, 81 bands): 60 s on 16 vCPUs (Intel Xeon).", "r²SCAN single point with independent-particle optics (5 atoms, 144 k-points, 81 bands, k·p interpolation between the k-points): 53 s on 4 vCPUs (Intel Xeon).", "Together these used 3.5 vCPU-hours."]}}